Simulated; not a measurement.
{"film": "amorphous In–Mg–Zn oxide (In:Mg:Zn = 3:1:2)", "defect": "one added H", "series": "Added H atoms in amorphous In–Mg–Zn oxide (In:Mg:Zn = 3:1:2), from site to site", "method": "Plane-wave PAW DFT in our DFT code, at the one k-point (¼, ¼, ¼) and at the film's own fixed lattice. r²SCAN found the structures, with the middle of a smooth cutoff at 330 eV in the searches and then at 540 eV. HSE06, DD-PBE0 and HISS are single points at those structures, at 510 eV. DD-PBE0 has 1/ε∞ = 0.265 of exact exchange, by the film's calculated ε∞, and HISS is a double range-separated hybrid. An even number of electrons was relaxed without spin, and then tested for a lower magnetic state in r²SCAN, but in the hybrids only at saddles with a narrow gap. \"HSE06, relaxed\" is no single point, but has each structure converged again in HSE06. At each charge DFT relaxed starting structures about the site, and for a full shell that stayed there a learned potential proposed more. The lowest form at the site was taken, which needn't be the lowest in the cell. Where hops were searched, it then settled, step by step, into any lower minimum that it reaches with its electrons kept, either over less than 0.2 eV or, if that minimum is no hop away, by a way no higher than its lowest hop. Values are for the settled form unless they say otherwise. H was searched throughout one sphere, of radius 3.5 Å about an O, so its forms lie at different places. At +1 it's a hydroxyl. At −1 it was searched as H⁻ on metal, and separately as a hydroxyl beside two electrons that metals trap within 4.2 Å of the H, and a level takes the lower of those in each method unless it says otherwise. That second search mostly began by drawing two metals together as the O between them made way, or by making room for a lone pair on any Sn, Sb or Ge. It had no learned potential, hops or settling, so how fast its form arises is unknown, and charge 0 wasn't started from it. A formation energy has the Fermi level at the conduction edge, counts O from ½O₂ and H from ½H₂ at rest, and has Kumagai and Oba's correction for a charge's images. A level (q/q′) is the Fermi level at which those charges tie. Levels are counted from the same method's conduction edge in the perfect cell, with its atoms at rest, so a negative one is in the gap and a positive one in the band. That edge is at Γ, from a 2×2×2 mesh. Electrons that spread over more than a quarter of the atoms are the band's, and give no value. Atoms' shares and charges, lengths and harmonic wavenumbers are r²SCAN's. A free energy adds the ideal gas and three modes for each atom that comes or goes, and no other change in the film's vibrations or edges. To see whether the glass itself had relaxed, each full shell's form was undone, with any missing O put back in the best of up to 25 holes. A form one hop away wasn't, and may include such a gain. It's the end of one of the lowest few hops, and others may end lower. A metal counts as bonded to O and to H within 2.65 and 2.45 Å for In, 2.65 and 2.45 Å for Mg and 2.5 and 2.25 Å for Zn. A bond to O is broken or made if it passes that by 0.15 Å on both sides. Coordinates are in Å from the O, the vacant site, the H or the middle of two H.", "film's_making": "The film is modelled by 6 cubic and periodic cells of 162 atoms, with no surface and no hydrogen of their own. They're fully oxidised (In at +3, Mg at +2, Zn at +2), so no cation dopes them, and they have no carriers. A learned potential cooled each from a melt, at 30 K/ps from 1,900 to 700 K, at no pressure. Its cations began mixed at random, and cells so small can't show whether they would separate. 1 more of this film's cells was dropped for beginning to crystallise. r²SCAN relaxed the cells to zero pressure, though a cube keeps a shear stress, mostly of 1 to 2 GPa, and aged them: it put a vacancy (neutral, and +2) or a proton at each O, or a hydride beside each metal atom, relaxed, undid that and relaxed again, and kept forms that were over 0.04 eV lower with no O–O or metal–metal bond. A wider search can still find lower ones. A sputtered or ALD film isn't made so, and its structure may differ.", "known_errors": "A random sample of defects was repeated, across some tens of amorphous oxides of In or Sn with various other cations. At the same structures, 34 r²SCAN levels differed in VASP by 0.03 eV, and 70 formation energies by 0.05 (root mean squares; 2 and 4% of the gap). From each method's conduction edge, 136 levels lay on average 0.53 eV higher in r²SCAN than in the RPA with G₀W₀'s edge, and 0.38 higher in HSE06 (20 and 14% of G₀W₀'s gap). DD-PBE0's and HISS's differed from the RPA's by 2 and 4% of it (root mean squares), though their gaps are 19 and 23% wider. None of those was a one-electron level, or that of a hydroxyl's own search. At 16 sites in ten oxides with other cations than In, Ga and Zn, about 50% more starts were added to r²SCAN's search for a hydroxyl at −1. Fourteen kept their energy within 0.05 eV. One came out 0.09 eV higher, and one 0.74 lower, which lowers its level by about a third of r²SCAN's gap. The following tests are of the same methods in amorphous In–Ga–Zn oxides. At 34 sites r²SCAN's search was repeated with twice the effort and another seed. Of their 60 forms, 49 kept their energy within 0.05 eV. Seven came out lower, by up to 0.4 eV (about 30% of r²SCAN's gap), and four higher, by up to 0.75. Forms in five compositions were relaxed again in cells eight times as large, in r²SCAN at the lower cutoff and with no new search. Some bare vacancies then gave their electrons to the band, and fell by 0.4 to 1.5 eV (30% of r²SCAN's gap or more), so the small cell can hold forms that a film wouldn't. They were all three neutral ones whose filled level lay within 0.3 eV of the conduction edge, three of 13 from there to 0.7, and seven of nine at +1 within 0.6, but none of 13 deeper forms. With electrons kept at the defect, 39 levels moved by 0.05 eV (root mean square; 4% of that gap), and 81 formation energies by 0.06, but 20 others, in which more than five atoms move over 0.5 Å, by 0.18 (15%). Those tests were made before the hydroxyl was searched at −1. With about twice the starts its energy stayed within 0.05 eV at 17 of 24 sites, fell at six, by up to 0.3 eV (about 25% of r²SCAN's gap), and rose at one, by 0.4. A site then also starts from the whole cell's other minima, which lowered about one in eight, by a median of 0.3 eV and up to 1.2. Others may be missed by as much. In cells eight times as large, 20 forms with two electrons trapped beside one H were relaxed again too. Five of the nine whose filled level lay over r²SCAN's conduction edge or within 0.3 eV of it gave them to the band, but none of 11 deeper ones. With their electrons kept, their levels moved by 0.05 eV (root mean square; 3% of r²SCAN's gap). With the hydroxyl, 13 r²SCAN levels differed in VASP by 0.02 eV (2% of the gap), and 11 lay on average 0.57 eV over the RPA's, HSE06's 0.36 over, DD-PBE0's 0.04 under and HISS's 0.06 over (19, 12, 1 and 2% of G₀W₀'s gap). The correction for images puts its whole charge at the H, which by a model of two point charges lowers its level by about 0.02 eV.", "lab_check": "Nothing that this method gives for defects in this film has been checked against measurements. Against six measured amorphous oxides with Sn or Mg, HSE06's gaps were on average 31% too narrow, and HISS's and DD-PBE0's 12 and 15% off (root mean squares). What follows is of the same method in oxides of In, Ga and Zn alone. We found no measured thermodynamic level or formation energy of this defect in an amorphous film, so those and their trends with composition are unchecked. r²SCAN and HSE06 make H a shallow donor in crystalline ZnO, In₂O₃ and β-Ga₂O₃, as H or muonium is observed to be, while DD-PBE0 and HISS put its (+1/−1) level 0.3 eV under β-Ga₂O₃'s conduction edge. In dense amorphous InGaZnO₄ each method makes the lowest H⁺ stabler than the lowest H⁻ up to the conduction edge, in all eight cells, and in HSE06 no neutral atom was stable at any of 58 sites, as measured carriers and muons imply. A hydroxyl beside two trapped electrons, which was searched after that check, is stabler than the cell's lowest H⁺ at the edge in one of them in DD-PBE0 and HISS, and in none in r²SCAN or HSE06. With no bar set, H⁻'s filled level there (at the 50 or so sites where it stood out from the valence band) was on average 27% shallower in HSE06 than a measured state that grows with H but may be OH's, and 3 to 6% deeper in HISS and DD-PBE0. Five of hydrogen's harmonic wavenumbers in crystalline ZnO and In₂O₃ were 5.3% from measured ones in r²SCAN (root mean square, with the stretches' anharmonicity taken out), which just misses our bar of 5%. HSE06's gap of amorphous InGaZnO₄ is 21% under measured ones, and DD-PBE0's and HISS's are 8 to 9% over.", "cell": {"atoms": "In36 Mg12 Zn24 O90", "side_Å": 12.83, "film's_density_g/cm³": 5.93}, "site": "cell 4, site 130, an O that was chosen at random, apart from its cell's others", "cell's_gap_eV": {"r²SCAN": 1.03, "HSE06": 2.06, "DD-PBE0": 2.89, "HISS": 2.95, "HSE06, relaxed": 2.14}, "calculated_static_permittivity_in_the_correction": 13.3, "charges": [{"charge": "+1", "starting_structures": "52, of which 4 went to another place or bonding", "hydrogen_is": "a hydroxyl", "hydrogen": [{"nearest_O_Å": 0.989, "next_O_Å": 1.92, "between_those_O_Å": 2.86, "nearest_O's_metals": "In at 2.20 Å (5 O), In at 2.23 Å (5 O), In at 2.54 Å (6 O)", "Bader_charge_e": 0.61}], "from_the_chosen_site_Å": 2.67, "film's_change": {"furthest_move": "Zn by 1.08 Å", "move_over_0.5_Å": "1 Zn", "bonds_broken": "2 Zn–O", "bonds_made": "1 Zn–O"}, "atoms_within_3.5_Å_xyz": "H 0.00 0.00 0.00; O 0.09 -0.27 -0.95; O 0.56 0.55 1.76; In 0.01 1.65 -2.02; In 1.93 -1.53 -0.96; Zn 1.16 2.24 0.97; O -2.04 -1.74 0.38; O -0.35 2.69 -0.14; Zn 1.30 -1.19 2.22; In -2.31 -0.85 -1.53; O 2.76 -1.32 0.94; Zn -0.60 -3.10 0.67; O -2.12 1.29 -2.18; Zn -2.09 -1.46 2.34; O 1.15 -3.28 -0.16", "H's_wavenumbers_cm⁻¹": [3304, 1080, 896], "formation_energy_eV": {"HSE06, relaxed": -0.59}, "of_which_the_images'_correction_in_r²SCAN_eV": 0.09}, {"charge": "0", "searched_without": "any start from the hydroxyl beside trapped electrons, which with one electron may be a form too, and the lowest", "starting_structures": "2, of which 2 gave electrons to the conduction band", "no_form": "r²SCAN found none here, and the hybrids weren't tried."}, {"charge": "−1", "searched_as": "H⁻ on metal", "starting_structures": "45, of which 6 went to another place or bonding and 5 gave electrons to the conduction band", "hydrogen_is": "H on metal", "hydrogen": [{"nearest_O_Å": 2.524, "its_metals": "Zn at 1.66 Å (3 O), In at 1.88 Å (4 O)", "Bader_charge_e": -0.43}], "from_the_chosen_site_Å": 2.16, "film's_change": {"furthest_move": "Zn by 1.15 Å", "move_over_0.5_Å": "2 Zn and 1 O", "bonds_broken": "1 In–O and 3 Zn–O", "bonds_made": "1 Zn–O"}, "atoms_within_3.5_Å_xyz": "H 0.00 0.00 0.00; Zn 0.38 -1.18 1.11; In 0.11 1.82 0.43; O -2.08 -0.55 1.32; O 2.00 1.55 -0.60; O -0.10 0.02 -2.67; O -0.09 -2.83 0.14; In -0.13 -2.16 -1.95; O 2.41 -0.74 1.48; O -1.96 2.14 0.64; O 1.94 -1.68 -1.64; O 0.81 1.77 2.39; In 2.05 0.30 -2.33; O -2.22 -1.73 -1.50; Zn -2.15 -2.33 0.52; O 0.05 -1.01 3.11; Mg -2.12 0.00 -2.53; Zn 3.24 0.90 0.67", "H's_wavenumbers_cm⁻¹": [1535, 1018, 724], "highest_filled_Kohn–Sham_level_with_over_8%_on_H,_where_near_or_over_the_valence_edge_eV": {"r²SCAN": -0.96, "HSE06": -1.82, "DD-PBE0": -2.64, "HISS": -2.64, "HSE06, relaxed": -1.88}, "formation_energy_eV": {"r²SCAN": 1.24, "HSE06": 1.04, "DD-PBE0": 0.66, "HISS": 0.59, "HSE06, relaxed": 1.0}, "of_which_the_images'_correction_in_r²SCAN_eV": 0.09, "to_add_for_a_free_energy_eV": {"for its H, against 0.05 bar of H₂": {"100 °C": 0.32}}}, {"charge": "−1", "searched_as": "a hydroxyl beside two trapped electrons", "starting_structures": "95, of which 55 gave electrons to the conduction band, 6 went to another place or bonding and 7 trapped their charge elsewhere in the film", "hydrogen_is": "a hydroxyl", "hydrogen": [{"nearest_O_Å": 0.988, "next_O_Å": 1.81, "between_those_O_Å": 2.8, "nearest_O's_metals": "In at 2.13 Å (5 O), In at 2.32 Å (6 O), In at 2.51 Å (4 O)", "Bader_charge_e": 0.61}], "trapped_electrons": {"of_the_highest_filled_level": "In with 4 O has 23% (and gains 0.76 e), In with 5 O has 10% (and gains 0.32 e)", "closest_of_those_metals": "In–In at 2.88 Å, against 3.67 in the perfect film"}, "from_the_chosen_site_Å": 2.65, "film's_change": {"furthest_move": "O by 3.21 Å", "move_over_0.5_Å": "7 O, 5 Zn and 1 In", "bonds_broken": "6 In–O and 5 Zn–O", "bonds_made": "6 In–O, 1 Mg–O and 5 Zn–O"}, "atoms_within_3.5_Å_xyz": "H 0.00 0.00 0.00; O -0.15 -0.19 -0.96; O 0.49 0.46 1.68; Zn 1.01 2.20 0.97; In -0.21 1.65 -2.01; O -0.55 2.66 -0.12; Zn 1.35 -1.22 2.09; O -2.22 -1.76 0.41; In -2.27 -0.94 -1.55; Zn -0.55 -2.84 0.54; O 1.07 -2.91 -0.45; In 1.07 -1.96 -2.27; O -0.24 -2.42 2.44; O 2.79 2.03 0.20", "H's_wavenumbers_cm⁻¹": [3282, 1060, 865], "trapped_electrons'_Kohn–Sham_level_eV": {"r²SCAN": -0.46, "HSE06": -1.04, "DD-PBE0": -1.79, "HISS": -1.55, "HSE06, relaxed": -1.1}, "formation_energy_eV": {"r²SCAN": 0.17, "HSE06": 0.06, "HISS": -0.05, "HSE06, relaxed": 0.02}, "of_which_the_images'_correction_in_r²SCAN_eV": 0.09, "relaxed_at_+1,_in_r²SCAN_at_the_lower_cutoff": {"over_the_form_given_at_+1_eV": 0.59, "film's_furthest_atom_from_its_first_place_Å": 3.0}}], "level_(+1/−1)_from_the_conduction_edge_eV": {"r²SCAN": 0.51, "HSE06": 0.35, "DD-PBE0": 0.0, "HISS": 0.09, "HSE06, relaxed": 0.31}, "that_level_with_each_form_at_−1_eV": {"searched as H⁻ on metal": {"r²SCAN": 1.04, "HSE06": 0.83, "DD-PBE0": 0.47, "HISS": 0.41, "HSE06, relaxed": 0.8}, "searched as a hydroxyl beside two trapped electrons": {"r²SCAN": 0.51, "HSE06": 0.35, "DD-PBE0": 0.0, "HISS": 0.09, "HSE06, relaxed": 0.31}}, "stable_charge_at_the_conduction_edge,_before_any_hop": {"r²SCAN": "+1", "HSE06": "+1", "HISS": "+1", "HSE06, relaxed": "+1"}, "those_methods_agree_on_it": false, "notes": ["At charge +1, the film doesn't go back once the defect is undone, but in r²SCAN stays 0.12 eV over where it began.", "In the first form at −1, the film doesn't go back once the defect is undone, but in r²SCAN stays 0.15 eV over where it began.", "In the second form at −1, the film doesn't go back once the defect is undone, but in r²SCAN stays 1.19 eV over where it began."], "note_on_the_runs": "A run of rough relaxations has up to four, with the time of all and the steps of the longest.", "run_times": ["rough r²SCAN relaxations of a search, in our DFT code, 58 runs (162 to 163 atoms): 61 to 2,007 s each on 4 vCPUs (AMD EPYC, Intel Xeon).", "relaxations with a learned potential, and not DFT, 2 runs (163 atoms): 3 to 5 s each on one shared H100.", "r²SCAN relaxation and single point, in our DFT code, 7 runs (162 to 163 atoms): 185 to 582 s each on 8 vCPUs (AMD EPYC, Intel Xeon).", "single points in HSE06, DD-PBE0, HISS, with the search for lower states, in our DFT code, 4 runs (162 to 163 atoms): 614 to 657 s each on 16 vCPUs (AMD EPYC).", "HSE06 relaxation and single point, in our DFT code, 4 runs (162 to 163 atoms): 406 to 1,015 s each on 16 vCPUs (AMD EPYC, Intel Xeon).", "r²SCAN force constants by finite differences, in our DFT code, 3 runs (163 atoms): 300 to 591 s each on 8 vCPUs (AMD EPYC, Intel Xeon).", "the molecule H₂ in each method, in our DFT code (2 atoms): 104 s on one H200.", "single points in r²SCAN, HSE06, DD-PBE0, HISS, with the search for lower states, in our DFT code (162 atoms): 2,343 s on 32 vCPUs (AMD EPYC).", "single points in HSE06, with the search for lower states, in our DFT code (162 atoms): 41 s on one H100."]}